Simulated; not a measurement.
{"what": "Modifying a surface, as before an etch: added HCl, on a rearranged form of bare anatase TiO₂(001)", "coverage": "7 HCl molecules in the cell, which is 5.5 per nm², or 7/9 for each (1×1) cell of the unreconstructed face", "series": "The coverage changes, through 1, 2, 4, 7, 9 and 14 in the cell.", "method": "Plane-wave PAW DFT in our DFT code, with a smooth cutoff centred on 570 eV, a Γ-centred 2×2 mesh, a dipole correction, and Gaussian smearing of 0.02 eV, extrapolated to zero. Slabs and gases were relaxed in r²SCAN+rVV10. RPBE, rev-vdW-DF2 and HSE06 are single points on the r²SCAN+rVV10 structures and lattice, and of those only rev-vdW-DF2 has dispersion. The cell keeps the untreated lattice, so a modified layer can be strained. Energies have no zero-point, thermal or spin–orbit terms, and none is a barrier. Each slab's energy had a search for lower electronic states, spin-polarised ones included (a lighter one in HSE06). Each gas is the lowest of a few shapes, in each functional's own lowest spin, which needn't be the measured ground state.", "starting_surface": "Ti₃₆O₇₂, over 128.3 Å². The slab was cut from the bulk crystal, with 4 trilayers, of which the lowest 2 are held. Its back is bare and relaxed. This slab is the plain cut, which leaves out any reconstruction of the real clean face. An adsorbate can open its strained Ti–O–Ti bridges. All that, and any count in its name, describes the surface as it was first made. A further search with nothing added, on learned potentials and then in DFT, found a rearranged form, which is the start here. Its energy against the first, in eV a cell, is -0.79 in r²SCAN+rVV10, -2.06 in RPBE and -0.95 in rev-vdW-DF2. Back bonds broken: 8 Ti–O. New ones: 3 Ti–O. Atoms other than H, N, O, S and halogens that lie over 1.2 Å from the first places that they best match: 2 Ti (up to 2.6 Å). Its top, from which heights count, lies 1.7 Å above the first form's. A real surface needn't have this form.", "search": "Basin hopping with short anneals, on the learned potentials PET-MAD-XS and PET-MAD-S (1.6), which have no spin, tried 10,758 structures, with the added atoms on the surface, in its bonds and beneath it. From the lowest, 200 more were tried on another learned potential. The lowest from a search that began on the surface as it was first made was a start and a candidate too. The lowest structures at a neighbouring coverage (after a further search) and with other added elements were also tried here, first on a learned potential. The surface's own atoms could move, but none was added or lost. A structure didn't count if a molecule had come off (but for a hydride that hydrogen bonds hold), if two like added atoms had bonded, if one lay among the held atoms, or if it stood over 6 Å above the starting top. DFT calculated 21 of them and relaxed 15, with PET-MAD-S choosing the optimiser's steps. The lowest in this cell needn't be the real surface's form, nor one that it can reach.", "known_errors": "This surface's values haven't been checked against measurements. On elemental metals, r²SCAN+rVV10 overbound 14 measured adatoms by a mean 12% of their bonds (0.41 eV), and RPBE erred by 5%. Against nine measured enthalpies of reactions among main-group gases, the bare electronic energies were off by a mean 2% (0.16 eV) in r²SCAN+rVV10, 8% in RPBE, 5% in rev-vdW-DF2 and 2% in HSE06. Against four of tungsten's fluorides, which also lack spin–orbit coupling, r²SCAN+rVV10 overbound by a mean 7% (0.9 eV). Removal energies haven't been checked against measurements, and aren't etch rates. They can jump by several eV between coverages, with how well the hole heals. Of about 1,600 whose remaining atoms another calculation also reached, a fifth were over 10% lower with the rest in its lowest known form. RPBE's removal energies can be far below the others'. In one test each on Si, TiN and HfO₂, relaxing the slabs in RPBE at its own volume raised them by 1, 5 and 19% (up to 0.65 eV), which closed under a fifth of that difference. A second search, twice as hard and from another seed, ended over 0.05 eV a cell above or below the first in 3 of 78 plain overlayers, and in 33 of 76 rebuilt layers. Those 33 differed by a median 3% of the mean reaction energy (0.04 eV), and four by over 10%. On the same structures and one k-point, VASP differed from our DFT code by a mean 0.7% in both 173 reaction energies (0.01 eV) and 100 removal energies (0.03 eV). Lower structures can still have been missed. A rebuilt layer's shift of levels depends on the structure that its search ended in, which all the methods share. In 76 such layers a second search moved it by a mean 22% (0.24 eV) in r²SCAN+rVV10, and by up to 2 eV, with a change of sign. It moved 78 plain overlayers' shifts by a mean 4%, and seven of those by 0.05 to 0.5 eV.", "lowest_structure_in_r²SCAN+rVV10": "Back bonds broken in the cell: 4. Added atoms that lie beneath a neighbour, other than H on N, O or a halogen: 0. Atoms other than H, N, O, S and halogens that lie over 1.2 Å from the starting places that they best match: 2 Ti (up to 2.5 Å). Still whole: 1 of the 7 HCl. New bonds among the surface's own atoms: 6 Ti–O. These changes count from the rearranged start. Of the back bonds of the surface as it was first made it breaks fewer (3), so some may only undo that rearrangement. Formed, and still on the surface: 3 H₂O (3 bonded to an atom of the surface).", "reaction_energies_eV (negative is downhill)": [{"reaction": "HCl(g) → HCl(surface, split or whole)", "mean_from_the_starting_surface": {"r²SCAN+rVV10": -1.42, "RPBE": -0.51, "rev-vdW-DF2": -1.19, "HSE06": -1.06}, "methods_on_its_sign": "they agree", "mean_from_4_to_7_in_the_cell": {"r²SCAN+rVV10": -0.98, "RPBE": -0.17, "rev-vdW-DF2": -0.81, "HSE06": -0.59}}], "taking_off_an_atom": {"about": "The energy to take one atom of the surface into the gas, alone or with ligands from within 5 Å. PET-MAD-S ranked up to 12 unlike atoms that have enough within that reach, mostly with only their own and the nearest others, and DFT relaxed what the easiest of those left behind. That had no further search, so each value is an upper bound on its reaction's energy in this cell. A lone atom was taken from a modified site. Bonds and moves are net changes, since a like atom can drop into the hole. Only these products were tried.", "from_this_surface": [{"leaves_as": "TiCl₄(g)", "its_unpaired_electrons_in_r²SCAN+rVV10": 0, "energy_eV": {"r²SCAN+rVV10": 3.59, "RPBE": 0.67, "rev-vdW-DF2": 2.92, "HSE06": 2.26}, "methods_on_the_sign": "they agree", "bonds_cut": {"Ti–O": 5, "Cl–H": 1, "Ti–Cl": 3}, "net_bonds_gained_by_the_rest": {"Ti–O": 1, "Cl–H": 1, "Ti–Cl": -1}, "its_ligands": "It had 1 of its 4 ligands, and took 3 from other atoms.", "atoms_tried": 7, "largest_move_of_the_rest_Å": 3.63}, {"leaves_as": "H₂O(g)", "its_unpaired_electrons_in_r²SCAN+rVV10": 0, "energy_eV": {"r²SCAN+rVV10": 1.06, "RPBE": 0.57, "rev-vdW-DF2": 0.94, "HSE06": 0.9}, "methods_on_the_sign": "they agree", "bonds_cut": {"Ti–O": 1}, "net_bonds_gained_by_the_rest": {"Ti–Cl": 1}, "its_ligands": "It had 2 of its 2 ligands already.", "atoms_tried": 12, "largest_move_of_the_rest_Å": 1.39}]}, "the_modified_layer": {"about": "All in r²SCAN+rVV10, as means over each group. For the surface's own atoms, two numbers are the values before and after the modification. Bonds are judged by distance. A back bond joins two of the starting surface's atoms, other than H and terminal groups, and counts as broken once it's 25% longer or another atom has gone into it. ICOHP (more negative for a stronger covalent bond, and not a bond energy) and the bond order ICOBI come from our DFT code's own, still provisional projection, and compare only between bonds of the same elements. Bader's charges are left out where their basins are in doubt. Löwdin's depend on the projection, and show only trends.", "added_atoms": [{"atoms": "3 Cl, bonded to 1 Ti", "height_over_those_Å": 2.37, "Bader_charge_e": -0.64, "Löwdin_charge_e": -0.39, "Cl–Ti": {"length_Å": 2.4, "range_Å": [2.33, 2.45], "ICOHP_eV": -3.26, "ICOBI": 0.61}}, {"atoms": "3 Cl, bonded to 2 Ti", "height_over_those_Å": 1.36, "Bader_charge_e": -0.65, "Löwdin_charge_e": -0.38, "Cl–Ti": {"length_Å": 2.525, "range_Å": [2.33, 2.74], "ICOHP_eV": -2.59, "ICOBI": 0.44}}, {"atoms": "1 Cl, bonded to 1 H", "height_over_those_Å": 0.58, "Bader_charge_e": -0.38, "Löwdin_charge_e": -0.19, "Cl–H": {"length_Å": 1.309, "ICOHP_eV": -7.44, "ICOBI": 0.83}}, {"atoms": "6 H, bonded to 1 O", "height_over_those_Å": 0.32, "Bader_charge_e": 0.63, "Löwdin_charge_e": 0.4, "H–O": {"length_Å": 0.981, "ICOHP_eV": -8.87, "ICOBI": 0.72}}, {"atoms": "1 H, bonded to 1 Cl", "height_over_those_Å": -0.58, "Bader_charge_e": 0.36, "Löwdin_charge_e": 0.26, "H–Cl": {"length_Å": 1.309, "ICOHP_eV": -7.44, "ICOBI": 0.83}}], "lowest_and_highest_added_atom_over_the_starting_top_Å": [-0.93, 1.47], "mean_distance_to_the_nearest_like_added_atom_Å": {"Cl": 3.86, "H": 1.78}, "the_surface's_atoms": [{"atoms": "2 O, bonded to 2 H of the added atoms", "rise_Å": 0.44, "Bader_charge_e": [-1.11, -1.23], "change_of_Löwdin_charge_e": 0.01, "back_bonds_an_atom": {"before": 2.0, "kept": 1.0, "broken": 1.0}, "kept_back_bonds": {"to": "Ti", "length_Å": [1.842, 2.09], "ICOHP_eV": [-5.75, -2.99], "ICOBI": [0.945, 0.402]}}, {"atoms": "1 lifted O, bonded to 2 H of the added atoms", "rise_Å": 1.5, "Bader_charge_e": [-1.12, -1.22], "change_of_Löwdin_charge_e": 0.06, "back_bonds_an_atom": {"before": 2.0, "kept": 1.0, "broken": 1.0}, "kept_back_bonds": {"to": "Ti", "length_Å": [1.772, 2.115], "ICOHP_eV": [-7.38, -2.83], "ICOBI": [1.389, 0.383]}}, {"atoms": "9 Ti, bonded to 1 Cl of the added atoms", "rise_Å": -0.29, "Bader_charge_e": [2.29, 2.3], "change_of_Löwdin_charge_e": -0.06, "back_bonds_an_atom": {"before": 4.7, "kept": 4.2, "broken": 0.4, "new": {"O": 0.4}}, "kept_back_bonds": {"to": "O", "length_Å": [1.898, 1.917], "ICOHP_eV": [-5.0, -4.71], "ICOBI": [0.799, 0.716]}}], "broken_back_bonds_in_the_cell": 4, "held_by_hydrogen_bonds_alone": {"HCl": 1}}, "levels_eV": {"about": "The edges are the highest filled and lowest empty levels on the mesh, from the vacuum over the top face. The whole slab's are often states of its untreated back, so the upper half's take only levels with a third or more of their weight above about the starting slab's middle, and can jump by 1 eV or more as a level crosses that share. They are a thin slab's, which may be surface states, and aren't the bulk's ionisation energy or electron affinity.", "edges": {"r²SCAN+rVV10": {"before": {"whole_slab": [-7.1, -4.71], "upper_half": [-7.31, -4.43]}, "after": {"whole_slab": [-7.65, -5.35], "upper_half": [-7.95, -5.35]}}, "HSE06": {"before": {"whole_slab": [-7.83, -4.29], "upper_half": [-8.03, -4.0]}, "after": {"whole_slab": [-8.38, -4.95], "upper_half": [-8.61, -4.95]}}}, "rise_of_the_vacuum_level_over_the_held_atoms'_potential": {"r²SCAN+rVV10": 0.55, "RPBE": 0.58, "rev-vdW-DF2": 0.48, "HSE06": 0.55}}, "other_structures": {"others_that_r²SCAN+rVV10_relaxed_to_within_0.01_to_0.2_eV_a_cell": 4, "some_with_other_sites_or_bonds (which needn't be the next lowest)": [{"r²SCAN+rVV10_energy_above_this_one_eV_a_cell": 2.08, "added_atoms": "7 H bonded to 1 O; 6 Cl bonded to 1 Ti; 1 Cl bonded to 2 Ti. Broken bonds of the surface's own: 0. New ones: 1."}]}, "structure": {"about": "Relaxed in r²SCAN+rVV10, in Cartesian Å, and without its 81 deepest atoms.", "cell": [[11.325, 0.0, 0.0], [0.0, 11.325, 0.0], [0.0, 0.0, 28.0]], "added": ["Cl 1.07 8.46 13.32", "H 0.79 7.32 12.74", "H 2.83 9.38 12.23", "H 8.80 5.78 12.07", "Cl 11.27 5.43 12.07", "Cl 3.45 1.62 12.06", "Cl 7.80 9.19 12.01", "H 1.30 2.05 12.01", "H 3.32 10.88 11.95", "H 0.42 3.36 11.94", "H 8.05 7.17 11.90", "Cl 7.58 3.51 10.98", "Cl 3.87 7.26 10.96", "Cl 11.31 11.09 10.92"], "others": ["O 0.44 2.41 11.71", "O 3.43 9.93 11.70", "O 8.01 6.20 11.69", "O 3.70 3.78 10.10", "O 11.26 7.56 10.08", "O 7.45 0.02 10.05", "Ti 7.54 9.50 9.72", "Ti 3.75 1.95 9.68", "Ti 3.78 9.67 9.67", "Ti 7.56 5.89 9.66", "Ti 11.32 2.13 9.66", "O 3.85 0.05 9.64", "Ti 11.32 5.74 9.64", "O 11.28 3.83 9.63", "O 7.47 7.58 9.60", "Ti 3.78 5.42 9.53", "Ti 7.54 1.68 9.52", "Ti 11.31 9.22 9.52", "O 5.64 9.39 9.29", "O 9.45 1.81 9.26", "O 1.87 1.84 9.25", "O 5.69 5.53 9.25", "O 9.42 5.64 9.25", "O 1.89 9.37 9.25", "O 1.88 5.72 9.23", "O 5.65 1.99 9.23", "O 9.42 9.49 9.22"]}, "run_times": ["r²SCAN+rVV10 relaxation of the starting surface in our DFT code, with other functionals' single points, 2 runs (108 atoms): 575 to 1,186 s each on 16 vCPUs (AMD EPYC, AMD EPYC 9755).", "r²SCAN+rVV10 relaxations of a gas in our DFT code, with other functionals' single points, 3 runs (2 to 5 atoms): 163 to 800 s each on 8 vCPUs (AMD EPYC).", "relaxations with the treatment undone, on the learned potential PET-MAD-S (1.6): 31 s on 16 vCPUs (AMD EPYC 9755).", "HSE06 single points in our DFT code, from r²SCAN+rVV10's states, 2 runs (108 to 122 atoms): 47 to 132 s each on one H100.", "basin hopping on the learned potentials PET-MAD-XS and PET-MAD-S (1.6), 3 runs (122 atoms): 3,054 to 5,120 s each on 16 vCPUs (AMD EPYC).", "random changes to structures, with no calculation: 8 s on 4 vCPUs (Intel Xeon).", "relaxations with a learned potential, and not DFT, 5 runs (122 atoms): 1 to 29 s each on one shared H100.", "r²SCAN+rVV10 relaxations of a coverage's candidates in our DFT code, with other functionals' single points (122 atoms): 5,315 s on 16 vCPUs (Intel Xeon 6975P-C).", "r²SCAN+rVV10 relaxations of the surfaces that products leave behind, in our DFT code, with other functionals' single points (119 atoms): 4,864 s on 16 vCPUs (AMD EPYC 9755)."]}